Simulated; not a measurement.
{"formula": "La2Pd3Sn2", "space_group": "C2/m", "property": "orbital make-up of the electronic states", "method": {"name": "r²SCAN, with Löwdin's projections of the states", "program": "our DFT code", "known_error": "In our tests on 61 crystals, our DFT code and VASP agreed within 0.05 eV on a centre and 1 point on a share nine times in ten, but another choice of orbitals often changes a share by 10 to 60% of itself, and typically moves a centre by 0.1 eV, or by 0.3 for an early metal's d and 0.7 for a metal's p."}, "notes": ["Our DFT code projects the states on free atoms' orbitals, made orthogonal by Löwdin's method, and our own script averages over energy, so counts and shares are approximate.", "A shell's centre is the mean energy of the middle 80% of its filled states, over all its element's atoms, and its marks are the means around their 10% and 90% points. Its count includes its share of the bonds, so a formally empty shell has one too.", "Energies are from the Fermi level, and states are counted down to −12 eV, or −17 for La 5d, Sn 5s and Sn 5p. A shell may have gaps between its marks, so its centre is a mean and needn't be a level. Weight in a distant band can pull a mark far out, and the centre too.", "Densities of states are of both spins, and are converged to about 5%, except beside narrow peaks and in dips. Those at the Fermi level are averaged over about 0.1 eV, so beside a steep edge they take in its tail.", "The rest of the states lies in shells that aren't named, such as most elements' outer s, or in no orbital, as between the atoms. Most metals' empty p shells aren't projected on, so their neighbours' counts and shares take in part of that weight.", "The d shell of La is wide enough to take in part of the neighbours' states, so its weight in the filled states and at the Fermi level can be too high.", "The f shell of La is empty in the free atom, so its count is mixed in from other states, and its weight in the filled states and at the Fermi level depends much on the projection.", "These states are calculated without spin–orbit coupling, which would split Sn 5p."], "structure": {"cell": {"a": 11.613, "b": 4.238, "c": 7.234, "beta": 114.24}, "sites": [["La", "4i", 0.3722, 0, 0.2416], ["Pd", "2a", 0, 0, 0], ["Pd", "4i", 0.1023, 0, 0.4318], ["Sn", "4i", 0.3455, 0, 0.7593]], "relaxed_in": "r²SCAN", "starting_structure": "a calculated one from the Alexandria database"}, "values": {"filled_shells": {"La 5d": {"electrons_per_atom": 2.1, "centre_eV": -2.13, "lower_mark_eV": -5.8, "upper_mark_eV": -0.3}, "La 4f": {"electrons_per_atom": 0.2, "centre_eV": -1.76, "lower_mark_eV": -4.1, "upper_mark_eV": -0.3}, "Pd 4d": {"electrons_per_atom": 9.3, "centre_eV": -3.03, "lower_mark_eV": -4.1, "upper_mark_eV": -1.7}, "Sn 5s": {"electrons_per_atom": 1.4, "centre_eV": -7.47, "lower_mark_eV": -8.5, "upper_mark_eV": -2.6}, "Sn 5p": {"electrons_per_atom": 2.7, "centre_eV": -2.49, "lower_mark_eV": -4.5, "upper_mark_eV": -0.4}}, "states_at_the_fermi_level_per_eV_per_atom": 0.39, "mean_states_per_eV_per_atom_in_ranges_from_the_fermi_level": {"−1.5 to 0 eV": 0.65, "−0.3 to 0 eV": 0.45, "0 to 0.3 eV": 0.43, "0 to 1.5 eV": 0.55}, "shares_at_the_fermi_level_percent": {"La 5d": 35, "Sn 5p": 31, "Pd 4d": 16, "La 4f": 5, "Sn 5s": 2, "the rest": 11}, "states_at_the_fermi_level_per_eV_per_atom_of_its_element": {"La 5d": 0.48, "La 4f": 0.062, "Pd 4d": 0.15, "Sn 5s": 0.025, "Sn 5p": 0.42}}, "ground_state": {"method": "r²SCAN", "program": "our DFT code", "energy_above_hull_meV_per_atom": 83, "magnetic_order": "none"}, "notes_on_the_results": {"notes": ["Within 1.5 eV of the Fermi level the density of states, per eV and atom and averaged over about 0.1 eV, is highest (0.87) at −0.45 eV. Within 1.5 eV of the Fermi level it is lowest (0.39) at the Fermi level."]}, "run_times": {"this_property": ["Our DFT code, r²SCAN single point with density of states (7 atoms, 486 k-points, 2,890-point k-mesh for the density of states): 39 s on 16 vCPUs (AMD EPYC)."]}}